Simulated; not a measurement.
{"formula": "ZnGeP2", "space_group": "I-42d", "property": "relaxed structure and ground state", "method": {"name": "vdW-DF-cx", "program": "VASP 6.6.1", "in_general": "The crystal is relaxed with density functional theory in VASP, a plane-wave PAW code, using vdW-DF-cx, a nonlocal van der Waals functional, with spin. DFT starts from a learned potential's guess (PET-MAD or PET-OMat) where that lies near the starting structure, and from the starting structure too where the guess goes far. A few collinear magnetic orders are tried wherever a moment survives, and the relaxation keeps the starting symmetry unless such an order lowers it. All this is at 0 K, for perfectly ordered crystals, without zero-point energy, spin–orbit coupling or a Hubbard U. VASP gives the energies, forces and stresses, and our own optimiser moves the atoms and the cell, with the stress corrected for the finite cutoff."}, "values": {"volume_Å3_per_atom": 19.84, "density_g_per_cm3": 4.18, "formation_energy_eV_per_atom": -0.205, "band_gap_eV": 1.14, "least_direct_gap_eV": 1.32, "magnetic_order": "none"}, "structure": {"cell": {"a": 5.441, "c": 10.725}, "sites": [["Zn", "4a", 0, 0, 0], ["Ge", "4b", 0, 0, 0.5], ["P", "8d", 0.2523, 0.25, 0.125]], "relaxed_in": "vdW-DF-cx", "starting_structure": "a measured one from the Crystallography Open Database", "before_relaxation": {"space_group": "I-42d", "cell": {"a": 5.46, "c": 10.76}, "sites": [["Zn", "4a", 0, 0, 0], ["Ge", "4b", 0, 0, 0.5], ["P", "8d", 0.264, 0.25, 0.125]]}}, "measured": ["Measured at an unlisted temperature: a = 5.460 Å and c = 10.760 Å (Pfister, Acta Crystallographica 11, 221, 1958; COD 2310649). The relaxed volume is 1.0% smaller. In the measured cell, the relaxed fractional coordinates put every atom within 0.07 Å of its measured place."], "notes_on_the_results": {"notes": ["Relaxed ZnGeP₂: space group I-42d, 8 atoms in the primitive cell, 19.84 Å³ per atom, 4.18 g/cm³", "Neighbours: Zn has 4 P at 2.35 Å [ZnP₄ tetrahedron]. Ge has 4 P at 2.34 Å [GeP₄ tetrahedron]. P has 2 Ge at 2.34 Å and 2 Zn at 2.35 Å. The shortest Zn–Zn distance is 3.82 Å, Zn–Ge 3.82 Å and Ge–Ge 3.82 Å.", "Formation energy: −0.205 eV per atom, from hcp Zn (space group P6_3/mmc), Ge (space group Fd-3m) and black P (space group Cmce; measured enthalpies start from red P or else from white P, which lies higher).", "Magnetism: no moments survive from a start with parallel spins.", "Band gap (vdW-DF-cx): 1.14 eV, indirect, from Γ to a point near k = (0.14, 0, 1). The least direct gap is 1.32 eV, at Γ. Here k is in the reciprocal axes of the conventional cell."]}, "run_times": {"this_calculation": ["VASP, vdW-DF-cx single point, 2 runs (8 atoms): 37 s (147 k-points) and 53 s (32 k-points, spin-polarised, light settings) on 16 vCPUs (AMD EPYC).", "The learned potential PET-OMat, finite-difference Hessian to precondition DFT's relaxation (8 atoms): 12 s on 4 vCPUs (AMD EPYC).", "VASP, vdW-DF-cx relaxation (8 atoms, 32 k-points, 3 steps): 54 s on 16 vCPUs (AMD EPYC).", "VASP, vdW-DF-cx single point with band energies (8 atoms, 75 k-points, bands at 92 k-points): 96 s on 16 vCPUs (AMD EPYC).", "Together these used 65 vCPU-minutes."]}}